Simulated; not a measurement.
{"formula": "ZrSe3", "space_group": "P2_1/m", "property": "relaxed structure and ground state", "method": {"name": "r²SCAN+rVV10", "program": "dft", "in_general": "The crystal is relaxed with density functional theory in a plane-wave PAW code, using r²SCAN+rVV10, with spin. That is r²SCAN, a meta-GGA functional, with the nonlocal rVV10 term for dispersion forces. DFT starts from a learned potential's guess (PET-MAD or PET-OMat) where that lies near the starting structure, and from the starting structure too where the guess goes far. A few collinear magnetic orders are tried wherever a moment survives, and the relaxation keeps the starting symmetry unless such an order lowers it. All this is at 0 K, for perfectly ordered crystals, without zero-point energy, spin–orbit coupling or a Hubbard U."}, "values": {"volume_Å3_per_atom": 24.07, "density_g_per_cm3": 5.66, "formation_energy_eV_per_atom": -1.243, "cohesive_energy_eV_per_atom": 4.76, "band_gap_eV": 0.61, "least_direct_gap_eV": 0.9, "magnetic_order": "none"}, "structure": {"cell": {"a": 5.438, "b": 3.762, "c": 9.494, "beta": 97.56}, "sites": [["Zr", "2e", 0.2144, 0.25, 0.3435], ["Se", "2e", 0.0446, 0.25, 0.8267], ["Se", "2e", 0.6141, 0.25, 0.8326], ["Se", "2e", 0.737, 0.25, 0.4456]], "relaxed_in": "r²SCAN+rVV10", "starting_structure": "a measured one from the Crystallography Open Database", "before_relaxation": {"space_group": "P2_1/m", "cell": {"a": 5.41, "b": 3.77, "c": 9.45, "beta": 97.5}, "sites": [["Zr", "2e", 0.215, 0.25, 0.343], ["Se", "2e", 0.045, 0.25, 0.825], ["Se", "2e", 0.612, 0.25, 0.831], ["Se", "2e", 0.736, 0.25, 0.447]]}}, "measured": ["Measured at an unlisted temperature: a = 5.410 Å, b = 3.770 Å, c = 9.450 Å and β = 97.50° (Naturwissenschaften 45, 416, 1958; COD 1538873). The relaxed volume is 0.8% larger. In the measured cell, the relaxed fractional coordinates put every atom within 0.02 Å of its measured place."], "notes_on_the_results": {"notes": ["Relaxed ZrSe₃: space group P2_1/m, 8 atoms in the primitive cell, 24.07 Å³ per atom, 5.66 g/cm³", "Neighbours: Zr has 8 Se at 2.73 to 2.89 Å. Se1 has 1 Se at 2.35 Å and 2 Zr at 2.74 Å. Se2 has 1 Se at 2.35 Å and 2 Zr at 2.76 Å. Se3 has 4 Zr (2 at 2.73, 1 at 2.88 and 1 at 2.89 Å). The shortest Zr–Zr distance is 3.76 Å.", "The strongest bonds, judged by their lengths, form layers, and the shortest contact between those is Se–Se at 3.88 Å.", "Formation energy: −1.243 eV per atom, from ω-Zr (space group P6/mmm, lower in r²SCAN+rVV10 than its usual form) and trigonal Se (space group P3_121).", "Magnetism: no moments survive from a start with parallel spins.", "Band gap (r²SCAN+rVV10): 0.61 eV, indirect, from a point near k = (0.1, 0, −0.01) to the zone-boundary point k = (0.5, 0, 0). The least direct gap is 0.90 eV, at the zone-boundary point k = (0.5, 0, 0). Here k is in the reciprocal axes of the conventional cell."]}, "run_times": {"this_calculation": ["r²SCAN+rVV10 single point, 2 runs (8 atoms): 15 s (48 k-points, spin-polarised) and 30 s (256 k-points) on 4 vCPUs (Intel Xeon).", "r²SCAN+rVV10 relaxation, 2 runs (8 atoms): 8 s (210 k-points, 4 steps) and 18 s (96 k-points, 8 steps) on 16 vCPUs.", "r²SCAN+rVV10 single point with band energies (8 atoms, 120 k-points, bands at 191 k-points): 10 s on 16 vCPUs (Intel Xeon).", "r²SCAN+rVV10 single point with band energies, 3 runs (8 atoms, 120 k-points): from 14 s (bands at 11 k-points) to 23 s (bands at 29 k-points) on 4 vCPUs (Intel Xeon), summing to 54 s.", "Together these used 16 vCPU-minutes."]}}